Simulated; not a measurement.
{"formula": "C12H26O2", "space_group": "P2_1/c", "property": "Bader charges", "method": {"name": "r²SCAN+rVV10, with Bader's analysis of the density", "program": "our DFT code", "known_error": "In our tests on over 100 crystals, our DFT code's and VASP's mean charges of an element differed by 0.01 e in the median, and by about 0.3 e at most, in perchlorates, where our DFT code's match a calculation with all the electrons."}, "notes": ["Sites are numbered by element in the order of the structure's list, and are given only where an element's atoms differ by 0.05 e or more.", "A Bader charge is not an oxidation state: in a salt it's usually smaller, and in an alloy it also counts how the atoms share the space.", "Our own script averages the atoms' charges, and gives any maximum of the density on a bond between two like atoms of a non-metal or metalloid to those atoms.", "The remaining notes are on the crystal's structure and ground state.", "In a crystal of molecules, the gap in r²SCAN+rVV10 was typically 35 to 45% narrower than by G₀W₀ in our tests."], "values": {"mean_charges_e": {"C": 0.11, "H": 0.04, "O": -1.2}, "charges_of_unlike_sites_e": {"C1": 0.03, "C2": 0.03, "C3": 0.02, "C4": 0.51, "C5": 0.03, "C6": 0.03, "H1": -0.01, "H2": -0.02, "H3": 0.02, "H4": 0.02, "H5": 0.0, "H6": -0.02, "H7": -0.01, "H8": -0.01, "H9": 0.0, "H10": -0.01, "H11": -0.01, "H12": 0.63, "H13": -0.02}, "mean_basin_volumes_Å3": {"C": 7.9, "H": 6.0, "O": 16.4}}, "structure": {"cell": {"a": 4.681, "b": 5.042, "c": 24.008, "beta": 93.04}, "sites": [["C", "4e", 0.0476, -0.0051, 0.1203], ["C", "4e", 0.1349, 0.2364, 0.5979], ["C", "4e", 0.143, 0.5168, 0.3305], ["C", "4e", 0.2278, 0.2519, 0.8089], ["C", "4e", 0.3215, 0.257, 0.5481], ["C", "4e", 0.4069, 0.5108, 0.0249], ["H", "4e", 0.0575, 0.6207, 0.9139], ["H", "4e", 0.0624, 0.1191, 0.9134], ["H", "4e", 0.0304, 0.6282, 0.2969], ["H", "4e", 0.036, 0.1348, 0.2953], ["H", "4e", 0.2396, 0.6193, 0.6329], ["H", "4e", 0.2082, 0.1281, 0.0149], ["H", "4e", 0.2477, 0.124, 0.6315], ["H", "4e", 0.2138, 0.6254, 0.0131], ["H", "4e", 0.3369, 0.6292, 0.3427], ["H", "4e", 0.3408, 0.1339, 0.3422], ["H", "4e", 0.5146, 0.1282, 0.0598], ["H", "4e", 0.4756, 0.1078, 0.2521], ["H", "4e", 0.4798, 0.1261, 0.442], ["O", "4e", 0.4087, 0.2169, 0.7634]], "relaxed_in": "r²SCAN+rVV10", "starting_structure": "a measured one from the Crystallography Open Database"}, "ground_state": {"method": "r²SCAN+rVV10", "program": "our DFT code", "energy_above_hull_meV_per_atom": 64, "magnetic_order": "none"}, "notes_on_the_results": {"notes": ["The remaining notes are on the crystal's structure and ground state.", "Its volume ends 10% smaller than in the measured structure from which it began. The calculation leaves out thermal and zero-point expansion."]}, "run_times": {"this_property": ["Our DFT code, r²SCAN+rVV10 single point with Bader charges (80 atoms, 84 k-points): 36 s on 16 vCPUs (AMD EPYC)."]}}